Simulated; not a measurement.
{"formula": "Li4RhGeO6", "space_group": "C2", "property": "effective masses", "method": {"name": "r²SCAN without spin–orbit coupling or phonons, as the bare bands' conductivity masses, averaged over each edge's carriers at 300 K", "program": "The DFT code and BoltzTraP2 26.3.1"}, "notes": ["A carrier's mass is the harmonic mean over directions.", "The distance to the next band is the least at one k-point, among the states within 0.1 eV of the edge.", "The moments are held in their order, which a real crystal may have lost at 300 K. Another order, even of nearly the same energy, can halve or double a heavy mass.", "Values are capped at 50 mₑ. A heavier mass is only rough, and the interpolation's noise can make it far too light.", "The remaining notes are on the crystal's structure and ground state.", "r²SCAN can choose the wrong magnetic order, or give one to a crystal that really has none."], "caution": "Some of these results are doubtful; see the notes after them.", "structure": {"cell": {"a": 5.076, "b": 8.671, "c": 5.055, "beta": 110.15}, "sites": [["Li", "2a", 0, 0, 0], ["Li", "2a", 0, 0.3198, 0], ["Li", "2a", 0, 0.6478, 0], ["Li", "2b", 0, 0.1517, 0.5], ["Rh", "2b", 0, 0.485, 0.5], ["Ge", "2b", 0, 0.8233, 0.5], ["O", "4c", 0.2224, 0.6622, 0.7273], ["O", "4c", 0.2364, 0.8315, 0.2748], ["O", "4c", 0.2415, 0.9744, 0.7302]], "relaxed_in": "r²SCAN", "starting_structure": "a calculated one from the Open Quantum Materials Database"}, "values": {"electron_mass_mₑ": 18, "electron_masses_by_direction_mₑ": {"along b": 12, "along a": 12, "normal to the ab plane": "over 50"}, "electron_density_of_states_mass_mₑ": 21, "effective_density_of_conduction_states_at_300_K_per_cm3": 2.4e+21, "distance_to_the_next_conduction_band_of_its_spin_eV": 2.4, "hole_mass_mₑ": 3.7, "hole_masses_by_direction_mₑ": {"at 3° from a": 2.2, "along b": 4.9, "at 3° from the normal to the ab plane": 5.8}, "hole_density_of_states_mass_mₑ": 3.4, "effective_density_of_valence_states_at_300_K_per_cm3": 1.6e+20, "distance_to_the_next_valence_band_of_its_spin_eV": 0.23}, "ground_state": {"method": "r²SCAN", "program": "dft", "energy_above_hull_meV_per_atom": 2, "magnetic_order": "antiferromagnetic", "kind_of_order_is_decided_in_this_method": false}, "notes_on_the_results": {"notes": ["Electrons: 12.1 mₑ along b, 12.5 along a and 450 normal to the ab plane, with a harmonic mean of 18.2. Their density-of-states mass, with all bands and valleys, is 21.1 mₑ. At the edge's own wavevector, the next band of its spin lies 2.47 eV higher. Among the states within 0.1 eV of the edge, that vertical distance falls to about 2.40 eV.", "The gap of these bands, 0.29 eV, is well under HSE06's, 1.72, but HSE06 can overstate the gaps of such compounds, so either may be the nearer.", "The real crystal may be a metal, without these band edges.", "The magnetic cell is twice as large as the crystal's primitive cell. That folds the bands, so the next band can be the same one, brought from another wavevector.", "The remaining notes are on the crystal's structure and ground state.", "The magnetic order is undecided, since the lowest states are too close to rank with confidence.", "The gap depends on the order: in r²SCAN and on the same k-points, another state, with a net moment of 1.0 μB per formula unit, has no gap.", "Without a U, the gap in r²SCAN of a compound with moments on an open d shell can be several times too narrow.", "The ground state leaves out spin–orbit coupling, which is strong on Rh, and can change or remove the moments, and with them the order and any gap."], "on_the_method": {"known_error": "We have no test on magnets or on bands as narrow as its electrons' and holes', whose masses depend strongly on the functional, and whose real carriers often hop as small polarons."}}, "run_times": {"this_property": ["r²SCAN single point with band energies, 5 runs (24 atoms, 384 k-points, spin-polarised): from 17 s (bands at 1 k-point) to 2.4 min (bands at 320 k-points) on 16 vCPUs, summing to 5.6 min.", "BoltzTraP2, band interpolation and Boltzmann transport (24 atoms, 8 bands, 333 irreducible k-points): 5 s on 4 vCPUs (AMD EPYC).", "Together these used 90 vCPU-minutes."]}}